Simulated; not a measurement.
{"formula": "Ti3Rh4Cu", "space_group": "P4/mmm", "property": "optical response and colour of a metal", "method": {"name": "r²SCAN", "program": "dft", "known_error": "In our tests on 21 metals, its reflectance near 633 nm missed the measured one by 4 percentage points in the median, but by 19 to 28 in copper, TiN and AuAl₂, and in an earlier test by 38 in VN."}, "notes": ["The spectrum is that of independent particles, without local fields or spin–orbit coupling. The free electrons' damping isn't calculated, but taken as 0.1 eV. The transitions between bands are smeared by 0.1 eV, and their lifetimes, which would smooth peaks and dips, are left out.", "A reflectance is a flat surface's at normal incidence, and the colour is that of its mirror reflection in daylight. They and ε are means over polarisations. The film is free-standing and has that mean ε, and the sunlight is AM1.5G. The sphere is far smaller than the wavelength, and a value for a range is a mean over photon energy. The dip is the lowest clear local minimum from 390 to 750 nm, and its place is only rough.", "The lowest plasmon is taken as the first energy at which ε₁ rises through zero with an ε₂ under 2, or under 5 if that zero is sharp. The strongest peak of energy loss can lie far higher. Over 8 eV ε₁ often grazes zero, so the plasmon can be many eV wide, and another zero could have counted. Its energy hasn't been tested against measurement."], "values": {"unscreened_plasma_energy_of_free_electrons_eV": 3.5, "least_unscreened_plasma_energy_over_polarisations_eV": 3.09, "polarisation_of_plasmon_and_onset": "across c", "lowest_plasmon_eV": 10.73, "interband_onset_eV": null, "reflectance_percent": {"450 nm": 56, "550 nm": 52, "633 nm": 52, "650 nm": 52}, "permittivity_at_633_nm": {"ε1": 10, "ε2": 24}, "dip_in_reflectance": {"wavelength_nm": 570, "reflectance_percent": 51}, "interband_ε2": {"0.5 eV": 48, "0.75 eV": 46, "1 eV": 35, "1.25 eV": 30, "1.5 eV": 27, "2 eV": 24, "3 eV": 29, "5 eV": 12}, "colour_CIELAB": {"L*": 78, "a*": 0, "b*": -4, "C*": 4}, "sunlight_absorbed_by_an_opaque_piece_percent": 43, "daylight_through_a_10_nm_film_percent": 17, "width_of_hyperbolic_range_eV": 0.0, "absorption_of_a_small_sphere_in_water_um2_per_um3": {"400 to 700 nm": 8.1, "700 to 1350 nm": 4.3}, "mean_interband_ε2_from_800_to_2500_nm": 36}, "structure": {"cell": {"a": 4.321, "c": 6.054}, "sites": [["Ti", "1a", 0, 0, 0], ["Ti", "1b", 0, 0, 0.5], ["Ti", "1c", 0.5, 0.5, 0], ["Rh", "4i", 0, 0.5, 0.246], ["Cu", "1d", 0.5, 0.5, 0.5]], "relaxed_in": "r²SCAN", "starting_structure": "a calculated one from the Alexandria database"}, "ground_state": {"method": "r²SCAN", "program": "dft", "energy_above_hull_meV_per_atom": 28, "magnetic_order": "none"}, "notes_on_the_results": {"notes": ["The free electrons' plasma energy is 3.50 eV (3.7 across c and 3.1 along c). The plasmon is given for light polarised across c, where the crystal conducts best. That polarisation's ε₁ first rises through zero at 0.69 eV, but with an ε₂ of 42 that is too damped to count as a plasmon. The lowest zero that is sharp, or has little loss, is the plasmon at 10.73 eV.", "Up to 8 eV, the mean ε₂ of the transitions between bands has a local peak of 31 at 2.9 eV. For light polarised across c, the ε₂ of the transitions between bands is already over 1 at 0.3 eV, the lowest energy that is looked at, so no onset is given. A clear window, in which it stays under 1 just above the plasmon, is looked for only where the plasmon lies under 5 eV.", "The absorption of a small sphere of it in water has no strong, clear peak between 0.5 and 5 eV, but rises to 42 μm² per μm³ by 5 eV. The sphere's plasmon needs ε₁ near −3.5 and a small ε₂.", "From 0.82 eV to 1.15 eV, ε₁ is negative for one polarisation and positive for another, and that is the widest of several such stretches. But to count as hyperbolic it has to be larger in size than ε₂ in both, and no such range is 0.05 eV wide. Within that stretch it comes nearest at 1.04 eV, where ε is 9.2 + 33i across c and −5.2 + 37i along c.", "The remaining notes are on the crystal's structure and ground state.", "The crystal lies 28 meV per atom above another structure of this formula, one built by analogy with a form of Ti₃Co₄Cu, in space group R-3m."]}, "run_times": {"this_property": ["r²SCAN single point with independent-particle optics (8 atoms, 490 k-points, 245-point k-mesh for the optics, 135 bands, k·p interpolation between the k-points): 78 s on 4 vCPUs (Intel Xeon)."]}}